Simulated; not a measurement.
{"formula": "LaAuAl3", "space_group": "I4mm", "property": "surface energy and work function", "of": {"face": "(1 0 1)", "terminations": ["La, with Al at 0.97 Å beneath it as cut", "Al, with Al at 0.60 Å and Au at 1.53 Å beneath it as cut"]}, "method": {"name": "r²SCAN on a slab", "program": "dft", "known_error": "In our r²SCAN tests, work functions were 0.2 eV too low on average and up to 0.7 (37 faces of 16 crystals), and five elements' mean surface energies within 21% of measurement; compounds' are untested."}, "notes": ["The surface stress is rough: in our test on one face of a metal, it went from 0.8 to 1.9 N/m with the mesh and the thickness.", "The cut breaks 23.3 La–Al (3.24 to 3.60 Å), 11.7 Al–Al (2.72 to 3.09 Å), 7.8 La–Au (3.44 Å) and 3.9 Au–Al (2.56 Å) bonds per nm², for the two new faces together.", "The slab's two sides differ, so its energy and stress are their means, and any pair of numbers is in the order of the terminations.", "The slab is bare and stoichiometric. A learned potential (PET-OMat) chose its cut and starting positions, from which r²SCAN relaxed it, with its middle held. A reconstruction may have been missed, and no other thickness was tried.", "The values leave out spin–orbit coupling."], "values": {"mean_surface_energy_J_per_m2": 1.43, "work_function_eV": [2.28, 4.43], "mean_tensile_surface_stress_averaged_over_directions_N_per_m": 1.3, "outer_atoms_move_out_from_slab_middle_A": [{"La": -0.2}, {"Al": -0.17}]}, "structure": {"cell": {"a": 4.367, "c": 10.931}, "sites": [["La", "2a", 0, 0, 0], ["Au", "2a", 0, 0, 0.3607], ["Al", "2a", 0, 0, 0.5903], ["Al", "4b", 0, 0.5, 0.2386]], "relaxed_in": "r²SCAN", "starting_structure": "a calculated one from the Materials Project", "slab": {"atoms": 20, "thickness_A": 16.2, "surface_cell": {"a": 4.37, "b": 6.28, "gamma": 110.4}}}, "ground_state": {"method": "r²SCAN", "program": "dft", "energy_above_hull_meV_per_atom": 0, "magnetic_order": "none"}, "notes_on_the_results": {"notes": ["Another cut of this face gives 1.44 J/m², as the mean of its two sides."]}, "run_times": {"this_property": ["The learned potential PET-OMat, first guess at the structure, which DFT may not use (5 atoms): 11 s on 4 vCPUs (AMD EPYC).", "The learned potential PET-OMat, screening and relaxations of candidate slabs, 3 runs (at most 112 atoms): from 36 s (1 face) to 2.5 min (12 faces) on 16 vCPUs (AMD EPYC), summing to 4.0 min.", "r²SCAN relaxation in a fixed cell, 5 runs (cell with vacuum, 4 steps): from 14 s (15 atoms, 81 k-points) to 95 s (40 atoms, 30 k-points) on 16 vCPUs (AMD EPYC), summing to 4.6 min.", "r²SCAN single point, 6 runs: from 21 s (10 atoms, 972 k-points) to 1.7 min (40 atoms, 63 k-points, cell with vacuum) on 16 vCPUs (AMD EPYC), summing to 4.8 min.", "r²SCAN single point, 4 runs: from 40 s (15 atoms, 169 k-points, cell with vacuum) to 74 s (5 atoms, 2,025 k-points) on 4 vCPUs (AMD EPYC), summing to 3.7 min.", "Together these used 3.8 vCPU-hours.", "These runs were for 5 cuts of its faces together."]}}